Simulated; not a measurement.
{"formula": "ZnIn4P4S", "space_group": "R3m", "property": "core-level shift in X-ray photoemission", "of": {"line": "S 2p", "reference": "2H-TaS₂, in space group 194"}, "method": {"name": "r²SCAN without spin–orbit coupling, with a core electron taken out of one atom in a supercell of 160 atoms, and the valence electrons relaxed (ΔSCF). Our own script subtracts the reference crystal's result", "program": "VASP 6.6.1, with our DFT code and pydefect 0.10.1 for a charged supercell's images", "known_error": "In our tests on 31 lines of mostly covalent crystals with a gap and no oxygen or halogen, it missed the measured shifts by 0.3 eV on average, usually too high, and by about 0.9 in diamond, AlN and ZnS, while in ionic oxides most shifts were about 1 eV too high."}, "notes": ["The hole leaves the supercell charged. The screening part includes a correction of +0.15 eV for its periodic images, with the electrons' permittivity of 8.5 to 8.8 that our DFT code gives in r²SCAN.", "Counted from the valence band's top, as the known error's measurements of such crystals are too, a shift tells as much of that top as of the atom's charge. Counted from the Fermi level, as most spectra are, the line would lie higher by up to that top's real distance from the conduction band. The top is r²SCAN's, whose error differs between kinds of state, so a small shift between two crystals with unlike tops may be the functional's.", "A positive shift is a higher binding energy than the reference's. The initial-state part is from the level's depth in the ground state, and the screening part is positive where the hole is screened less well than in the reference. Satellites, vibrations and surfaces are left out.", "The level's depth is from the crystal's own cell, and the screening part from two runs of the supercell with the same settings, with the hole and without. There the hole's atom is a species of its own, and the others may have softer PAW files.", "The reference was calculated at its measured structure."], "caution": "The crystal's structure or ground state is in some doubt; see the notes after the results.", "values": {"binding_energy_from_the_valence_band_top_eV": 161.71, "binding_energy_shift_eV": 0.9, "initial_state_part_eV": 0.52, "screening_part_eV": 0.38, "counted_from": "the valence band's top", "reference_counted_from": "the Fermi level"}, "structure": {"cell": {"a": 4.113, "c": 50.026}, "sites": [["Zn", "3a", 0, 0, 0], ["In", "3a", 0, 0, 0.2001], ["In", "3a", 0, 0, 0.3966], ["In", "3a", 0, 0, 0.6015], ["In", "3a", 0, 0, 0.7983], ["P", "3a", 0, 0, 0.0461], ["P", "3a", 0, 0, 0.2513], ["P", "3a", 0, 0, 0.4478], ["P", "3a", 0, 0, 0.8495], ["S", "3a", 0, 0, 0.6516]], "relaxed_in": "r²SCAN+rVV10", "starting_structure": "a calculated one, made by putting other elements into a structure from the Materials Project or the Crystallography Open Database and relaxing it with the learned potential PET-OMat"}, "ground_state": {"method": "r²SCAN+rVV10", "program": "our DFT code", "energy_above_hull_meV_per_atom": 38, "magnetic_order": "none"}, "notes_on_the_results": {"notes": ["The remaining notes are on the crystal's structure and ground state.", "At its size, the gap in r²SCAN+rVV10 is typically 20 to 40% too narrow, by our tests, and can be under half the real one."]}, "run_times": {"this_property": ["Our DFT code, r²SCAN DFPT permittivity and Born charges with their ground state (10 atoms, 169 k-points, 675-point k-mesh for the density and further k-points of its own for the field's response): 91 s on 16 vCPUs (AMD EPYC).", "pydefect, image-charge correction: 3 s on 4 vCPUs (AMD EPYC).", "Its runs, timed or not, include those on its reference."]}}